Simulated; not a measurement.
{"formula": "Ca6SnO8", "space_group": "Fm-3m", "property": "pair of antisites", "of": {"defect": "Ca and Sn on each other's sites", "charge": 0}, "method": {"name": "r²SCAN supercell, relaxed in a fixed cell", "program": "dft", "known_error": "It wasn't checked against measurement; in our tests larger cells changed it by up to 0.52 eV, and may change it by more where the two atoms aren't neighbours or leave their sites."}, "notes": ["Two nearby atoms of unlike elements, from among Ca and Sn, were exchanged in a supercell of 90 atoms that repeats every 11.7 Å, and all atoms were relaxed in the fixed cell.", "Only the neutral defect was calculated, though in a crystal with a gap a charged one may cost less.", "The values leave out spin–orbit coupling.", "The remaining notes are on the crystal's structure and ground state.", "The gap in r²SCAN is typically 20 to 30% too narrow, by our tests."], "values": {"energy_to_exchange_two_nearby_atoms_eV": 2.17}, "structure": {"cell": {"a": 9.521}, "sites": [["Ca", "24d", 0, 0.25, 0.25], ["Sn", "4a", 0, 0, 0], ["O", "8c", 0.25, 0.25, 0.25], ["O", "24e", 0.2208, 0, 0]], "relaxed_in": "r²SCAN", "starting_structure": "a calculated one, made by putting other elements into a structure from the Materials Project or the Crystallography Open Database and relaxing it with the learned potential PET-OMat"}, "ground_state": {"method": "r²SCAN", "program": "dft", "energy_above_hull_meV_per_atom": 14, "magnetic_order": "none"}, "notes_on_the_results": {"notes": ["The pair is Ca–Sn (3.37 Å), whose exchange takes 2.17 eV.", "The mean distance to the atoms that were nearest to each site goes from 2.39 to 2.15 Å with Sn on Ca's site (6 O) and from 2.10 to 2.32 Å with Ca on Sn's site (6 O). The distances that shorten by 0.4 Å or more, to under 3.6 Å, are 2 O–O from 3.76 to 3.16 Å.", "The crystal's gap in r²SCAN is 3.89 eV, and the swap leaves 4.0 electrons in it, about 0.5 eV above the valence band. Further filled levels lie up to about 0.3 eV above the valence band.", "A learned potential (PET-OMat) gave DFT its first guess, and found no other low minimum by pushing the atoms around this pair, leaving aside any in which it goes back."]}, "run_times": {"this_property": ["The learned potential PET-OMat, relaxations of a supercell with an antisite pair (90 atoms, 1 defect position): 35 s on 16 vCPUs (AMD EPYC).", "r²SCAN relaxation in a fixed cell, 2 runs (90 atoms, 5 k-points): 26 s (4 steps) and 32 s (5 steps) on 16 vCPUs (AMD EPYC).", "r²SCAN single point, 3 runs (90 atoms): from 39 s to 49 s (both of those: 5 k-points, spin-polarised) on 16 vCPUs (AMD EPYC), summing to 2.2 min.", "r²SCAN single point, 2 runs (15 atoms): 8 s (30 k-points) and 13 s (108 k-points) on 4 vCPUs (AMD EPYC).", "Together these used 61 vCPU-minutes.", "Its runs, timed or not, include those on the perfect crystal."]}}